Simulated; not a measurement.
{"formula": "RbLiRe2O8", "space_group": "C2/m", "property": "spin–orbit splittings at the band edges", "method": {"name": "r²SCAN with spin–orbit coupling", "program": "dft", "known_error": "In our tests on 11 semiconductors with no atom heavier than tellurium, r²SCAN's split-off energies were typically 5% under the measured ones (in Carrier and Wei, arXiv:cond-mat/0403409), while its gaps are usually too narrow, and its spin splittings have had only one test against measurement (Sakano et al., arXiv:1205.3005)."}, "notes": ["The bands, and so the gap, were made self-consistent with spin–orbit coupling, with no atom moved.", "The crystal has an inversion, which with time reversal keeps every level twofold, so no band's spins are split.", "Coordinates of k are in the reciprocal axes of the conventional cell.", "The remaining notes are on the crystal's structure and ground state.", "The gap in r²SCAN is typically 20 to 30% too narrow, by our tests."], "values": {"r²SCAN_gap_without_the_coupling_eV": 4.66, "r²SCAN_gap_with_the_coupling_eV": 4.62, "valence_top_at": "zone-boundary point k = (1, 0, −0.5)", "conduction_bottom_at": "zone-boundary point k = (0, 0, 0.5)", "valence_spin_splitting_meV": 0, "valence_spin_splitting_coefficient_α_eV_Å": 0, "conduction_spin_splitting_meV": 0, "conduction_spin_splitting_coefficient_α_eV_Å": 0}, "structure": {"cell": {"a": 11.44, "b": 5.557, "c": 7.331, "beta": 116.26}, "sites": [["Rb", "2a", 0, 0, 0], ["Li", "2d", 0, 0.5, 0.5], ["Re", "4i", 0.1947, 0, 0.6629], ["O", "4i", 0.1827, 0, 0.4196], ["O", "4i", 0.356, 0, 0.8392], ["O", "8j", 0.1157, 0.2495, 0.6975]], "relaxed_in": "r²SCAN", "starting_structure": "a calculated one from the Alexandria database"}, "ground_state": {"method": "r²SCAN", "program": "dft", "energy_above_hull_meV_per_atom": 48, "magnetic_order": "none"}, "notes_on_the_results": {"notes": ["Without the coupling, neither edge is a threefold level that lies clear of the other bands, so no split-off energy is given."]}, "run_times": {"this_property": ["r²SCAN+SOC single point with band energies (12 atoms, 48 k-points, with a search for the band edges over many further k-points): 12 s on 16 vCPUs (Intel Xeon)."]}}